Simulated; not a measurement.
{"series": "Splitting the dimer of In(NMe2)Z2, in the gas", "what_changes": "the ligand Z", "about": "These values are gathered from the members' own records, and the series may have further members that aren't given here. A pair of members is compared in the methods that have both. The methods disagree on it if two put it in opposite orders, each by more than any stated margin, and it's otherwise too close to tell if one is within that margin. Signs are counted likewise. A percentage is null where the mean size is within the margin. Agreement between methods doesn't show that they're right.", "quantities": [{"quantity": "the reaction's enthalpy at 298 K, in kJ/mol", "methods_and_checks": ["Single points, in Gaussian bases, on PBE0-D3(BJ) structures, with shared vibrational and spin–orbit terms. CCSD(T) is in a triple-zeta basis, with MP2's correction to quadruple zeta. A member may never have been made. The check that follows covers only the members that are marked as within it. On 20 measured enthalpies of splitting dimers (halides of Li, Na, K, Al, Ga, In, Sn and Fe, and Al2Me6), ωB97M-V is off by a mean of 5 kJ/mol (3.1%), and passes the marks that were set beforehand."], "members": [{"member": "InH2(NMe2) (Z = H)", "note": "The dimer is bridged by 2 NMe2.", "ωB97M-V": 202.1, "PBE0-D3(BJ)": 191.9, "r²SCAN-D4": 194.7, "ωB97M(2)": 205.5, "CCSD(T)": 206.9}, {"member": "InMe2(NMe2) (Z = Me)", "note": "The dimer is bridged by 2 NMe2.", "ωB97M-V": 205.4, "PBE0-D3(BJ)": 193.8, "r²SCAN-D4": 196.2, "ωB97M(2)": 207.6, "CCSD(T)": 210.9}, {"member": "InCl2(NMe2) (Z = Cl)", "note": "The dimer is bridged by 2 NMe2.", "ωB97M-V": 251.3, "PBE0-D3(BJ)": 242.0, "r²SCAN-D4": 245.5, "ωB97M(2)": 257.1, "CCSD(T)": 259.0}], "agreement": {"margin": 4.0, "all methods": {"on_each_member's_sign": {"agree": 3, "disagree": 0}, "on_each_pair's_order": {"agree": 2, "disagree": 0, "too_close_to_tell": 1}}, "PBE0-D3(BJ) against ωB97M-V": {"on_each_member's_sign": {"agree": 3, "disagree": 0}, "on_each_pair's_order": {"agree": 2, "disagree": 0, "too_close_to_tell": 1}, "mean_difference": -10.4, "mean_absolute_difference_as_percent_of_the_mean_size": 4.7, "mean_absolute_difference_in_changes_between_members_as_percent_of_their_mean_size": 4.7}, "r²SCAN-D4 against ωB97M-V": {"on_each_member's_sign": {"agree": 3, "disagree": 0}, "on_each_pair's_order": {"agree": 2, "disagree": 0, "too_close_to_tell": 1}, "mean_difference": -7.47, "mean_absolute_difference_as_percent_of_the_mean_size": 3.4, "mean_absolute_difference_in_changes_between_members_as_percent_of_their_mean_size": 6.9}, "ωB97M(2) against ωB97M-V": {"on_each_member's_sign": {"agree": 3, "disagree": 0}, "on_each_pair's_order": {"agree": 2, "disagree": 0, "too_close_to_tell": 1}, "mean_difference": 3.8, "mean_absolute_difference_as_percent_of_the_mean_size": 1.7, "mean_absolute_difference_in_changes_between_members_as_percent_of_their_mean_size": 7.3}, "CCSD(T) against ωB97M-V": {"on_each_member's_sign": {"agree": 3, "disagree": 0}, "on_each_pair's_order": {"agree": 2, "disagree": 0, "too_close_to_tell": 1}, "mean_difference": 6.0, "mean_absolute_difference_as_percent_of_the_mean_size": 2.7, "mean_absolute_difference_in_changes_between_members_as_percent_of_their_mean_size": 5.9}}}]}